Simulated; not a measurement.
{"formula": "HfVF6", "space_group": "Fm-3m", "property": "relaxed structure and formation energy", "method": {"name": "r²SCAN+U (U = 1 eV on V)", "program": "dft", "known_error": "On oxides and halides with a U in our tests, it missed measured formation enthalpies by 0.03 eV per atom and volumes by 1% on average. Its competing phases and elements may have used one too. Put on one zero, their energies agreed within 0.13 meV per atom in nine of ten, but about one magnetic run in fifty ended in another state."}, "notes": ["A learned potential took the relaxation's first steps, and DFT finished it. No distortion of lower symmetry was looked for, except any that an order of spins or orbitals brings, so the crystal may be unstable against one.", "The values with spin–orbit coupling rest on a further run, with no atom moved and the spins started along c. All the others leave it out.", "The hull is built from a list of measured and predicted phases of these elements, in the same method. Most of those were relaxed by a learned potential and then loosely by DFT, which in a few left the potential's cell as it was.", "The energies of the metals with a U, and of O₂, F₂ and Cl₂, each have a shift that is fitted to measured formation enthalpies.", "In our tests on fluorides of Cr and Co, the method favoured the metal's higher valence by about 0.2 eV per metal atom, which bears on the energy above the hull.", "The formation energy is relative to hcp Hf, V's fitted energy and F₂'s fitted energy.", "Our list of phases has no other structure of this formula, so none was compared.", "Its gap is called direct or indirect in the zone of the magnetic cell, which is twice as large as the crystal's primitive cell and folds its bands.", "In our tests on five chlorides and bromides, the gap in r²SCAN with a U was up to 1.5 eV too narrow. We have tested no fluoride, whose gap may be several eV too narrow.", "r²SCAN+U can choose the wrong magnetic order, or give one to a crystal that really has none."], "values": {"formation_energy_eV_per_atom": -3.683, "energy_above_hull_meV_per_atom": 0, "band_gap_eV": 3.07, "gap_is_direct": false, "least_direct_gap_eV": 3.22, "density_g_per_cm3": 4.22, "volume_Å3_per_atom": 16.87, "magnetic_order": "antiferromagnetic", "kind_of_order_is_decided_in_this_method": true, "net_moment_μB_per_formula_unit": 0.0, "formation_energy_with_spin_orbit_eV_per_atom": -3.68, "band_gap_with_spin_orbit_eV": 3.07, "dimensions_of_bonding": 3, "is_polar": false, "nearest_neighbours_Å": {"Hf–F": 2.0, "V–F": 2.07}, "neighbours": {"Hf": "6 F at 2.00 Å [HfF₆ octahedron]", "V": "6 F at 2.07 Å [VF₆ octahedron]", "F": "1 Hf at 2.00 Å and 1 V at 2.07 Å (Hf–F–V 180°)"}, "lowest_mixture_of_other_formulas": [{"formula": "HfF4", "space_group": "P4_2/m", "share_of_atoms": 0.625, "formation_energy_eV_per_atom": -4.093, "structure_is_by_analogy": true}, {"formula": "VF2", "space_group": "P4_2/mnm", "share_of_atoms": 0.375, "formation_energy_eV_per_atom": -2.998, "structure_is_from": "the Materials Project"}], "energy_above_that_mixture_meV_per_atom": 0}, "measured": ["Measured at an unlisted temperature: a = 8.042 Å (Schmidt et al., Zeitschrift für anorganische und allgemeine Chemie 627, 2344, 2001; COD 1532184). The relaxed volume is 3.8% larger. In the measured cell, the relaxed fractional coordinates put every atom within 0.01 Å of its measured place.", "Measured: volume 16.25 Å³/atom (diffraction)."], "structure": {"cell": {"a": 8.143}, "sites": [["Hf", "4a", 0, 0, 0], ["V", "4b", 0.5, 0.5, 0.5], ["F", "24e", 0.2456, 0, 0]], "relaxed_in": "r²SCAN+U (U = 1 eV on V)", "before_relaxation": {"source": "a measured one from the Crystallography Open Database", "space_group": "Fm-3m", "cell": {"a": 8.042}, "sites": [["Hf", "4a", 0, 0, 0], ["V", "4b", 0.5, 0.5, 0.5], ["F", "24e", 0.2449, 0, 0]]}}, "notes_on_the_results": {"notes": ["Through its 6 F, Hf shares corners with 6 V. Through its 6 F, V shares corners with 6 Hf.", "The HfF₄ in the mixture lies 6 meV per atom below a measured form, which is in space group C2/c (COD 1539700).", "The relaxed crystal is itself among the listed phases, one from the Materials Project, and the Materials Project or the COD lists a sample in its space group.", "Occupations of the d shells' natural orbitals, out of 1 for each spin, with U = 1 eV on V: V, majority 0.99 × 3, 0.10 × 2 and minority 0.09 × 2, 0.03 × 3."]}, "run_times": {"relaxation_and_ground_state": ["r²SCAN+U single point, 7 runs (spin-polarised): from 4 s (8 atoms, 4×4×4 k-mesh, light settings) to 19 s (16 atoms, 32 k-points, light settings) on 4 vCPUs, summing to 72 s.", "r²SCAN+U relaxation (8 atoms, 4×4×4 k-mesh, spin-polarised, 6 steps): 7 s on 4 vCPUs (Intel Xeon 6975P-C).", "r²SCAN+U single point (8 atoms, 4×4×4 k-mesh, light settings): 11 s on 4 vCPUs (AMD EPYC 7R43).", "r²SCAN+U single point with band energies (16 atoms, 216 k-points, bands at 64 k-points, spin-polarised): 3 s on one H100 GPU.", "r²SCAN+U single point with band energies, 2 runs (16 atoms, spin-polarised): 12 s (36 k-points, bands at 11 k-points) and 60 s (216 k-points, bands at 55 k-points) on 4 vCPUs.", "r²SCAN+U+SOC single point with band energies (16 atoms, 36 k-points, bands at 11 k-points): 3.7 min on 4 vCPUs (Intel Xeon 6975P-C).", "Together these used 26 vCPU-minutes and 3 s of an H100."]}}